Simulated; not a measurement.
{"formula": "ZnGa2GeN4", "space_group": "I-42m", "property": "band gap", "method": {"name": "HSE06, without phonons or spin–orbit coupling, but for the values that name the coupling", "program": "dft", "known_error": "In our tests on 150 semiconductors to which it gave 1 to 4 eV, HSE06 missed the measured gap by 0.3 eV on average, and was up to about 1 eV too narrow in ionic ones."}, "values": {"band_gap_eV": 2.99, "gap_type": "direct", "valence_top_at": "Γ", "conduction_bottom_at": "Γ", "least_direct_gap_eV": 2.99, "band_gap_with_spin_orbit_eV": 2.99}, "measured": ["Measured on ZnGa2GeN4 (alloy, P63mc): band gap 3.02 eV."], "structure": {"cell": {"a": 4.524, "c": 8.867}, "sites": [["Zn", "2a", 0, 0, 0], ["Ga", "4d", 0, 0.5, 0.25], ["Ge", "2b", 0, 0, 0.5], ["N", "8i", 0.234, 0.234, 0.3748]], "relaxed_in": "r²SCAN", "starting_structure": "a calculated one from the Alexandria database"}, "ground_state": {"method": "r²SCAN", "program": "dft", "energy_above_hull_meV_per_atom": 6, "band_gap_eV": 2.09, "magnetic_order": "none"}, "notes_on_the_results": {"notes": ["Spin–orbit coupling doesn't change the gap in r²SCAN on this structure, and so is taken not to change HSE06's."]}, "run_times": {"this_property": ["HSE06 single point (8 atoms, 5×5×5 k-mesh): 11 s on 16 vCPUs (AMD EPYC).", "r²SCAN+SOC single point with band energies (8 atoms, 5×5×5 k-mesh, with a search for the band edges): 18 s on 16 vCPUs (AMD EPYC).", "Together these used 7.7 vCPU-minutes.", "Of these, the runs added for a study of the band edges with spin–orbit coupling used 4.8 vCPU-minutes."]}}